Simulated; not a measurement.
{"formula": "CuTiTaS4", "space_group": "Imma", "property": "band gap", "method": {"name": "HSE06, without phonons or spin–orbit coupling", "program": "dft", "known_error": "In our tests HSE06 left no gap in two magnets that are measured to have one of about 1 eV or more."}, "notes": ["The calculation keeps the crystal's symmetry, so it could miss a gap that needs orbitals or charges to order, or atoms to pair.", "The remaining notes are on the crystal's structure and ground state.", "Without a U, r²SCAN can turn an insulating sulfide or selenide with moments into a metal, as r²SCAN did GaV₄S₈ in our tests, though most such metals had no gap in HSE06 either."], "caution": "The crystal's structure or ground state is in some doubt; see the notes after the results.", "structure": {"cell": {"a": 6.983, "b": 7.191, "c": 10.013}, "sites": [["Cu", "4e", 0, 0.25, 0.6266], ["Ti", "4a", 0, 0, 0], ["Ta", "4c", 0.25, 0.25, 0.25], ["S", "8h", 0, 0.0057, 0.2471], ["S", "8i", 0.2414, 0.25, 0.0036]], "relaxed_in": "r²SCAN", "starting_structure": "a calculated one from the Alexandria database"}, "values": {"band_gap_eV": 0.0, "sizes_of_the_largest_moments_within_atomic_spheres_μB": {"Ti": 0.75}}, "ground_state": {"method": "r²SCAN", "program": "dft", "energy_above_hull_meV_per_atom": 48, "band_gap_eV": 0.0, "band_gap_with_spin_orbit_eV": 0.0, "magnetic_order": "antiferromagnetic"}, "notes_on_the_results": {"notes": ["The remaining notes are on the crystal's structure and ground state.", "DFT often gives a metal weak moments that the real one lacks, so this one's may not be real."]}, "run_times": {"this_property": ["HSE06 single point with band energies, 2 runs (28 atoms, 32 k-points, bands at 5 k-points, spin-polarised): 2.8 to 7.5 min each on 32 vCPUs (Intel Xeon).", "PBEsol+U single point, 6 runs (28 atoms, 8 k-points, spin-polarised): 27 to 63 s each on 4 vCPUs (Intel Xeon), summing to 4.1 min.", "PBEsol+U search for the lowest filling of the orbitals (28 atoms, 8 k-points, spin-polarised, light settings): 5.3 min on 16 vCPUs (AMD EPYC).", "Together these used 7.2 vCPU-hours."]}}